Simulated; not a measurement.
{"formula": "Rb3VF6", "space_group": "C2/m", "property": "magnetocrystalline anisotropy and orbital moments", "method": {"name": "r²SCAN with spin–orbit coupling, in the projected form, by second variation", "program": "dft", "known_error": "Our tests hardly cover such a crystal, and so don't give its error. r²SCAN has no unique form for spins that can tilt. On 60 random magnets with small cells, in the DFT code but with older PAW data and coarser k-meshes, the spin–orbit part in its multicollinear form, which we trust less, differed from the projected form's by a median of 21%, and had the other sign for 6. In the projected form, second variation came within 10% of self-consistent runs for 56 of the 58 of those that had both."}, "notes": ["These values belong to the calculated collinear order, which may well not be the real one, and another order would have others.", "The remaining notes are on the crystal's structure and ground state.", "In our tests on five chlorides and bromides, the gap in r²SCAN with a U was up to 1.5 eV too narrow. We have tested no fluoride, whose gap may be several eV too narrow.", "r²SCAN+U can choose the wrong magnetic order, or give one to a crystal that really has none.", "With a U, an order of the d orbitals can distort a crystal far more than it really does."], "caution": "Some of these results are doubtful; see the notes after them.", "values": {"anisotropy_constant_MJ_per_m3": 0.0043, "anisotropy_energy_meV_per_magnetic_atom": 0.005, "easy_axis": "b", "hard_axis": "[0.11 0 1]", "direction_is_clear_of_the_known_error": false, "spin_magnetisation_T": 0.13, "orbital_moments_μB": {"spins along b": {"V": -0.037}, "spins along [302]": {"V": -0.037}}}, "structure": {"cell": {"a": 10.83, "b": 6.266, "c": 6.544, "beta": 123.47}, "sites": [["Rb", "2a", 0, 0, 0], ["Rb", "4i", 0.2405, 0, 0.732], ["V", "2d", 0, 0.5, 0.5], ["F", "4i", 0.2973, 0, 0.2128], ["F", "8j", 0.0514, 0.2805, 0.3477]], "relaxed_in": "r²SCAN+U (U = 1 eV on V)", "starting_structure": "a calculated one from the Materials Cloud three-dimensional crystals database, as copied in the data set Massive Atomic Diversity"}, "ground_state": {"method": "r²SCAN+U", "program": "dft", "energy_above_hull_meV_per_atom": 0, "magnetic_order": "ferromagnetic", "kind_of_order_is_decided_in_this_method": false}, "notes_on_the_results": {"notes": ["These values may be far off, even in sign, since it is an insulator whose V has 2 of one spin's d orbitals, and none of the other's, over 80% full.", "Spin–orbit coupling is added to the collinear state by second variation. In r²SCAN the spin moments within atomic spheres are V 1.54 μB. This calculation leaves out the U, so its moments and gap differ from the ground state's. Without spin–orbit coupling, and on a rough k-mesh, the gap is about 1.2 eV.", "The easiest direction comes out as b. Spins along [302] cost 0.0050 meV per magnetic atom more, and along [0.11 0 1], the hardest, 0.1551. The barrier between the first two is K = 0.0043 MJ/m³. K is less than semilocal functionals usually miss by in an insulator, so which direction is easier isn't settled.", "In meV per magnetic atom, the energy along [302] less that along b is made of +0.0045 from spin–orbit coupling in second variation and +0.0005 from the dipolar fields between the atoms (without a sample's shape). Half the change in each element's spin–orbit energy is Rb +0.0002, V +0.0046, F −0.0003. That splits what two elements cause together equally between them, and would add up to the first part if second order were exact.", "Orbital moments are means over a site's atoms, projected on orthogonalised (Löwdin) atomic orbitals, in second variation, and positive where parallel to the atom's spin.", "The anisotropy field 2|K|/M would be 0.086 T and the hardness 0.59, but no field, magnetic hardness or energy product is given as a value, since K's sign isn't settled.", "The dipolar part is summed over the spin density of the run without spin–orbit coupling. It leaves out each atom's field on itself, taking an atom to be all the points that lie nearest to it. With touching spheres as the atoms, it would be +0.0011 meV per magnetic atom, in place of +0.0005.", "In its projected form, r²SCAN sees the spin density only along the direction that is being tested, so a tilt of the spins away from that direction has no exchange field.", "The finest k-mesh has 384 points, with a smearing of 0.05 eV. The directions are compared by their free energies at that smearing. The PAW data and the cutoff, of 627 eV, are the defaults of the DFT code.", "The anisotropy is for 0 K, and includes the dipolar energy. We haven't tested the orbital moments against measurements. The anisotropy belongs to the distorted crystal, and can be quite different in space group Fm-3m, with which the relaxation began.", "The remaining notes are on the crystal's structure and ground state.", "The crystal's relaxation moved far from the starting structure.", "The crystal's relaxation began in space group Fm-3m with 10 atoms in the primitive cell, and didn't keep that symmetry.", "The magnetic order is undecided, since the lowest states are too close to rank with confidence."]}, "run_times": {"this_property": ["r²SCAN single point (10 atoms, 48 k-points, spin-polarised): 21 s on 4 vCPUs (Intel Xeon).", "NumPy and SciPy, dipolar sum over the spin density: 7 s on 4 vCPUs (Intel Xeon).", "r²SCAN single point with force-theorem magnetic anisotropy, continued from the converged state, 2 runs (10 atoms, 48 k-points, spin-polarised): 38 s and 1.7 min (384-point k-mesh for the non-self-consistent bands) on 4 vCPUs (Intel Xeon).", "Together these used 11 vCPU-minutes."]}}